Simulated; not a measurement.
{"formula": "AuSn", "space_group": "P6_3/mmc", "property": "dilute substitutional solute", "of": {"solute": "W"}, "method": {"name": "r²SCAN supercell, relaxed in a fixed cell and corrected for its strain", "program": "dft", "known_error": "In pure non-magnetic metals, plain r²SCAN missed 22 measured heats of solution by 0.13 eV on average and up to 0.5, 32 changes of volume by 0.6 Å³ and up to 3.8, with transition metals' the worst, and 18 bindings with a vacancy by 0.07 eV and up to 0.2, and all three heats at saturation were 0.3 to 0.7 eV too high; no compound was checked."}, "notes": ["One atom of W took the place of one of Au or Sn in a supercell of 48 atoms that repeats every 10.4 Å, and the atoms were relaxed in the fixed cell. Each of two unlike sites was calculated.", "No site between the atoms was calculated. Each relaxation kept its starting symmetry, so a lower form with less would have been missed. Zero-point motion and the entropy of vibrations are left out.", "The values leave out spin–orbit coupling."], "structure": {"cell": {"a": 4.355, "c": 5.602}, "sites": [["Au", "2a", 0, 0, 0], ["Sn", "2c", "1/3", "2/3", 0.25]], "relaxed_in": "r²SCAN", "starting_structure": "a measured one from the Crystallography Open Database"}, "values": {"replaces": "Au", "heat_of_solution_from_its_element_eV": 2.14, "chemical_potential_of_the_replaced_atom_for_that_heat_from_its_element_eV": -0.21, "heat_of_solution_at_saturation_eV": 2.14, "change_of_volume_Å3_per_solute_atom": -5.7}, "ground_state": {"method": "r²SCAN", "program": "dft", "energy_above_hull_meV_per_atom": 0, "magnetic_order": "none"}, "notes_on_the_results": {"notes": ["Its heat of solution on Au is 2.14 eV, counted from bcc W (space group Im-3m). That is for the growth of the host that favours the solute most, with a chemical potential, counted from the element at 0 K, of −0.21 eV for Au, in equilibrium with solid Au₂Sn₃ from our own calculations. It would be 3.59 eV on Sn, in the growth that favours each. None of the compounds of W that were calculated would form first in that growth, so the heat at saturation is the same. The higher that is, the less dissolves.", "Relaxing moves the nearest atoms: 2 Au by 0.05 Å inwards on average; 6 Sn by 0.09 Å inwards on average. By the cell's stress and the host's bulk modulus, each atom of W would shrink the crystal by 5.7 Å³, or 25% of a mean atom's volume. The W has next to no moment."]}, "run_times": {"this_property": ["Choice of a supercell: 3 s on 16 vCPUs (Intel Xeon).", "r²SCAN single point, 3 runs (4 atoms, 1,536 k-points): 12 to 15 s each on 4 vCPUs (AMD EPYC), summing to 41 s.", "r²SCAN single point, 4 runs (48 atoms): from 51 s (3×3×3 k-mesh, spin-polarised) to 3.1 min (128 k-points, spin-polarised) on 16 vCPUs, summing to 6.8 min.", "r²SCAN relaxation in a fixed cell, 5 runs (48 atoms, 3×3×3 k-mesh): from 29 s (4 steps) to 1.8 min (spin-polarised, 4 steps) on 16 vCPUs (AMD EPYC), summing to 5.0 min.", "Together these used 3.2 vCPU-hours.", "Its runs, timed or not, include those on the perfect crystal, but not any shared ones behind its elements' energies and its competing phases."]}}